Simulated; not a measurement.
{"formula": "RaLa2Br8", "space_group": "C2/m", "property": "relaxed structure and formation energy", "method": {"name": "r²SCAN+rVV10", "program": "dft", "known_error": "On compounds with a large volume per atom in our tests, it missed measured formation enthalpies by 0.06 eV per atom and volumes by 1.7% on average."}, "notes": ["A learned potential took the relaxation's first steps, and DFT finished it. No distortion of lower symmetry was looked for, except any that an order of spins or orbitals brings, so the crystal may be unstable against one.", "The values with spin–orbit coupling rest on a further run, with no atom moved. All the others leave it out.", "The hull is built from a list of measured and predicted phases of these elements, in the same method. Most of those were relaxed by a learned potential and then loosely by DFT, which in a few left the potential's cell as it was.", "A label such as Br1 counts that element's sites, in the structure's order.", "The formation energy is relative to bcc Ra, double hcp La and solid Br₂.", "Nearly all the compounds of Ra from which the hull is built are copies of like elements' compounds, so a missing competing phase is likelier than usual.", "Radium has no stable isotope, so this crystal is radioactive.", "The gap of a halide in r²SCAN+rVV10 is typically 25 to 35% too narrow, by our tests.", "With spin–orbit coupling a gap in r²SCAN+rVV10 is usually too narrow, so it needn't be nearer the real one than the gap without."], "structure": {"cell": {"a": 9.213, "b": 13.526, "c": 5.785, "beta": 103.78}, "sites": [["Ra", "2a", 0, 0, 0], ["La", "4h", 0, 0.3195, 0.5], ["Br", "4g", 0, 0.2486, 0], ["Br", "4i", 0.3839, 0, 0.1938], ["Br", "8j", 0.192, 0.1304, 0.5809]], "relaxed_in": "r²SCAN+rVV10", "before_relaxation": {"source": "a guess, made by putting other elements into a known structure and scaling its cell", "space_group": "C2/m", "cell": {"a": 9.403, "b": 13.757, "c": 5.875, "beta": 102.98}, "sites": [["Ra", "2a", 0, 0, 0], ["La", "4h", 0, 0.3199, 0.5], ["Br", "4g", 0, 0.2473, 0], ["Br", "4i", 0.3814, 0, 0.1997], ["Br", "8j", 0.1906, 0.132, 0.5746]]}}, "values": {"formation_energy_eV_per_atom": -2.331, "energy_above_hull_meV_per_atom": 28, "cohesive_energy_eV_per_atom": 4.33, "band_gap_eV": 3.63, "gap_is_direct": false, "least_direct_gap_eV": 3.64, "density_g_per_cm3": 5.42, "volume_Å3_per_atom": 31.82, "magnetic_order": "none", "formation_energy_with_spin_orbit_eV_per_atom": -2.326, "band_gap_with_spin_orbit_eV": 3.45, "least_direct_gap_with_spin_orbit_eV": 3.47, "dimensions_of_bonding": 3, "is_polar": false, "nearest_neighbours_Å": {"La–Br": 3.05, "Ra–Br": 3.36}, "neighbours": {"Ra": "12 Br at 3.36 to 3.83 Å [RaBr₁₂ cuboctahedron]", "La": "8 Br (2 at 3.05, 4 at 3.06 and 2 at 3.08 Å) [LaBr₈ square antiprism]", "Br1": "2 La at 3.05 Å (143° apart) and 1 Ra at 3.36 Å", "Br2": "2 La at 3.06 Å (106° apart) and 1 Ra at 3.45 Å", "Br3": "2 La at 3.06 and 3.08 Å (108° apart) and 2 Ra at 3.76 and 3.83 Å"}, "lowest_mixture_of_other_formulas": [{"formula": "LaBr3", "space_group": "P6_3/m", "share_of_atoms": 0.525, "formation_energy_eV_per_atom": -2.301, "structure_is_from": "the Materials Project"}, {"formula": "Ra9La5Br33", "space_group": "P-1", "share_of_atoms": 0.475, "formation_energy_eV_per_atom": -2.423, "structure_is_by_analogy": true}], "energy_above_that_mixture_meV_per_atom": 28}, "notes_on_the_results": {"notes": ["Through its 12 Br, Ra shares faces with 2 Ra and 4 La, edges with 4 La, and corners with 4 La. Through its 8 Br, La shares faces with 2 Ra, edges with 2 Ra and 3 La, and corners with 2 Ra and 2 La.", "Another structure of this formula, one built by analogy with a form of BaLa₂Br₈, in space group P2/c, lies 64 meV per atom above the crystal.", "No moments survive from a start with parallel spins.", "The band gap is indirect, from the zone-boundary point k = (0, 1, 0.5) to Γ. The least direct gap lies at Γ. Here k is in the reciprocal axes of the conventional cell."]}, "run_times": {"relaxation_and_ground_state": ["The learned potential PET-MAD, first guess at the structure, which DFT may not use (11 atoms): 9 s on 4 vCPUs (AMD EPYC).", "r²SCAN+rVV10 single point, 2 runs (11 atoms, 24 k-points): 29 s and 50 s (spin-polarised) on 4 vCPUs (Intel Xeon).", "r²SCAN+rVV10 single point (11 atoms, 128 k-points): 17 s on 16 vCPUs (Intel Xeon).", "r²SCAN+rVV10 relaxation (11 atoms, 24 k-points, 5 steps): 19 s on 16 vCPUs (AMD EPYC).", "r²SCAN+rVV10 single point with band energies, 2 runs (11 atoms, 24 k-points): 16 s (bands at 60 k-points) and 22 s (bands at 90 k-points) on 16 vCPUs (Intel Xeon).", "r²SCAN+rVV10+SOC single point with band energies, 2 runs (11 atoms, 24 k-points): 65 s (bands at 10 k-points) and 5.1 min (with a search for the band edges over many further k-points) on 16 vCPUs (Intel Xeon).", "Together these used 2.1 vCPU-hours."]}}